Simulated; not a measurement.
{"property": "core-level binding energies and their shifts (XPS)", "surface": "Ru(0001), with a quarter layer of O in hcp hollows (2×2)", "species": "TaCl5 (tantalum pentachloride), adsorbed whole. Its Ta is bonded to 1 O of the surface; 1 of its Cl is bonded to 2 Ru of the surface; 2 of its Cl are each bonded to 1 Ru of the surface.", "structure_from": "r²SCAN+rVV10 in our DFT code relaxed it, after a search with a learned potential. It's the lowest structure found in which the adsorbate stays whole, and its reactions, which may lead lower, weren't searched for. In that functional it lies at -3.10 eV from the clean slab and the free adsorbate.", "series": ["Core levels after adsorption of compounds of Ta on Ru(0001), with a quarter layer of O in hcp hollows (2×2), changing the ligands", "Core levels after adsorption of the compounds MCl5 on Ru(0001), with a quarter layer of O in hcp hollows (2×2), changing the central atom M", "Core levels after adsorption of TaCl5 on metals with adsorbed O, changing the metal, with its usual cover of O", "Core levels after adsorption of TaCl5 on the metals, nitrides and oxides that meet in selective deposition, changing the surface", "Core levels after adsorption of TaCl5 on Ru(0001), changing how the surface is ended"], "slab": "The slab was cut from the bulk crystal, with 4 atomic layers. The lowest 2 are held at the bulk's places. Here its cell has 64 Ru, 4 O, Ta and 5 Cl in all, on 1.01 nm², which makes 0.99 of the added species per nm².", "definition": "A binding energy is the energy that takes one electron out of that atom's core shell, with the other electrons relaxed and the nuclei held, as in the main line of an X-ray photoelectron spectrum (XPS). It counts from the Fermi level. For a shift from a gas, the clean face's work function is added. A shift is this line less the other, so that a positive one is a higher binding energy. Its initial-state part is the change in the depth of the shell's Kohn–Sham level without a hole, and its final-state part is the rest, which is negative where the hole is better screened. Satellites, multiplets and vibrations are left out.", "method": "Plane-wave PAW DFT in VASP 6.6.1, in r²SCAN, RPBE and PBEsol, all on that one structure, with a cutoff of 450 eV, real-space projectors, Gaussian smearing of 0.15 eV, a shifted 3×3 mesh, and the Coulomb kernel cut off across the vacuum. The PAW files are Ru, O, Ta_pv and Cl_GW. Each energy is the difference of two self-consistent total energies, with and without the hole (ΔSCF). The hole is spherical and has no spin, and the rest of the core is frozen. The runs have no spin. The electron goes to the Fermi level. Our own classical correction, for a charge and its mirror image with the calculated dipole, takes out the repulsion of the hole's periodic images. Charges are Bader's, from critic2, and count the hole's own. They're only a rough guide to a shift, since a hole makes its atom's basin swell, and the border between two atoms of one element moves easily. So a species' gain of Bader electrons overstates what the hole draws from the slab, most of all where its atom is bonded to the surface. A bond here is a distance within about 0.4 Å of the sum of two covalent radii.", "scale": "The calculation gives only differences, so each functional is made to match one measured line of each element, which no shift depends on: Ta 4f7/2 at 21.6 eV from the Fermi level in tantalum (as given by the X-Ray Data Booklet); Cl 2p3/2 at 207.39 eV in HCl gas (as given by Beach, 1985); Ru 3d5/2 at 280 eV from the Fermi level in ruthenium (as given by the X-Ray Data Booklet); O 1s at 539.9 eV in H2O gas (as given by Ozaki et al., 2016).", "known_errors": "Our lab check was on faces of metals, clean and with atoms or small molecules. r²SCAN missed 19 measured shifts of the substrate's own top atoms by 0.07 eV on average, or 20% of their mean size (RPBE by 0.06 eV and PBEsol by 0.06 eV), and by 0.1 at most, and had the right sign in 15 of the 15 of 0.2 eV or more. It missed 34 binding energies by 0.20 eV on average, or 0.05% (RPBE by 0.26 eV and PBEsol by 0.27 eV), and by 0.7 at most. In a change of those from one species or surface to another it missed by 0.29 eV, or 23% of the changes' mean size. That met our own marks. It had no case like this one, with such a species on this sort of substrate, so these values' errors may be larger. A transition metal's own line in a compound is less sure: r²SCAN missed 6 measured shifts of Ti, Cr, Fe and Co between gases by 0.45 eV on average, or 18% (HSE06 by 0.30 eV). The scale of Ta is set in a metallic crystal, and carries over to other materials less well. On such scales r²SCAN's binding energies of gases were off from measurements by -0.1 to +0.1 eV for Sn, -1.2 to -0.3 eV for Ti, -1.1 to -0.3 eV for Cr, +0.3 to +0.4 eV for Fe and +0.2 to +0.9 eV for Co (at most 0.3%), and no other element was tested. A distance between such a line and another element's has that error too, and shifts between like compounds should be surer. On the molecules by which we chose the PAW files, r²SCAN's shifts differed on average from those of all-electron PySCF, whose whole core relaxes, by 0.19 eV for Ta (6%; 3 molecules; 0.07 eV in the final-state part alone), 0.09 eV for Cl (3%; 7 molecules; 0.03 eV in the final-state part alone), 0.34 eV for Ru (5%; 3 molecules; 0.07 eV in the final-state part alone) and 0.03 eV for O (2%; 8 molecules; 0.05 eV in the final-state part alone). In tests on Al, Cu or Ru, a line moved by 0.02 eV on average and 0.07 at most with the holes twice as far apart, at the same coverage (6 holes, in PBEsol); by 0.01 eV on average and 0.02 at most with a finer k-mesh (6 holes, in PBEsol); by 0.04 eV on average and 0.14 at most with a cutoff of 600 eV and exact projectors (6 holes, in r²SCAN). At the top of a tall species the holes' distance moved one by 0.11 eV. No thicker slab of a metal was tested. No shift of a surface species from a free molecule was checked against measurements, and such a one also has the error of the face's vacuum level. The lines are for this coverage, and include the field of the species in the other cells. In three PBEsol tests outside metals, a quarter of the coverage moved a line by 0.14 to 0.37 eV, or 14 to 27% of the species' change to the vacuum level. A line also depends on its structure: bonds 0.02 Å shorter moved one molecule's Hf 4f by 0.22 eV.", "substrate": {"about": "Its own lines are of a hole in a supercell of 96 atoms of the bulk crystal, at the slab's calculated lattice. The scales' crystals have lattices of their own, so even a pure metal's line can differ a little from the one that sets its scale.", "binding_energy_eV": {"Ru 3d5/2": {"r²SCAN": 279.99, "RPBE": 280.0, "PBEsol": 279.99}}, "clean_face's_work_function_eV": {"r²SCAN": 5.21, "RPBE": 5.02, "PBEsol": 5.3}, "work_function_with_the_species_in_r²SCAN_eV": 5.73}, "lines": [{"line": "Ta 4f7/2", "atom": "Ta1", "which_is": "Ta in TaCl5, bonded to 5 Cl, and to O of the surface", "atoms_like_it_with_itself": 1, "bond_lengths_ang": {"Cl": [2.31, 2.33, 2.44, 2.44, 2.64], "surface O": [2.01]}, "height_over_the_clean_face's_outermost_heavy_atom_ang": 1.6, "binding_energy_eV": {"r²SCAN": 24.78, "RPBE": 24.48, "PBEsol": 24.39}, "shifts": [{"from": "free TaCl5's Ta bonded to 5 Cl", "eV": {"r²SCAN": -3.85, "RPBE": -3.8, "PBEsol": -3.56}, "initial-state_part_in_r²SCAN_eV": -0.64, "final-state_part_in_r²SCAN_eV": -3.21}], "in_r²SCAN": {"bader_charge_without_and_with_the_hole_e": [2.36, 1.89], "species'_gain_of_bader_electrons_with_the_hole": 1.17, "correction_for_the_hole's_images_already_included_eV": 0.0}}, {"line": "Cl 2p3/2", "atom": "Cl2", "which_is": "Cl in TaCl5, bonded to Ta, and to 2 Ru of the surface", "atoms_like_it_with_itself": 1, "bond_lengths_ang": {"Ta": [2.64], "surface Ru": [2.48, 2.49]}, "height_over_the_clean_face's_outermost_heavy_atom_ang": 1.0, "binding_energy_eV": {"r²SCAN": 198.82, "RPBE": 198.89, "PBEsol": 198.95}, "shifts": [{"from": "free TaCl5's Cl bonded to Ta (the mean of 5 such atoms, at 205.97 eV in r²SCAN, which lie from 205.54 to 206.26)", "eV": {"r²SCAN": -1.93, "RPBE": -1.95, "PBEsol": -1.71}, "initial-state_part_in_r²SCAN_eV": 0.74, "final-state_part_in_r²SCAN_eV": -2.67}], "in_r²SCAN": {"bader_charge_without_and_with_the_hole_e": [-0.48, -0.02], "species'_gain_of_bader_electrons_with_the_hole": 0.66, "correction_for_the_hole's_images_already_included_eV": -0.01}}, {"line": "Cl 2p3/2", "atom": "Cl3", "which_is": "Cl in TaCl5, bonded to Ta, and to Ru of the surface", "atoms_like_it_with_itself": 2, "bond_lengths_ang": {"Ta": [2.44], "surface Ru": [2.5]}, "height_over_the_clean_face's_outermost_heavy_atom_ang": 1.3, "binding_energy_eV": {"r²SCAN": 198.8, "RPBE": 198.82, "PBEsol": 198.84}, "shifts": [{"from": "free TaCl5's Cl bonded to Ta (the mean of 5 such atoms, at 205.97 eV in r²SCAN, which lie from 205.54 to 206.26)", "eV": {"r²SCAN": -1.96, "RPBE": -2.01, "PBEsol": -1.82}, "initial-state_part_in_r²SCAN_eV": 0.36, "final-state_part_in_r²SCAN_eV": -2.32}], "in_r²SCAN": {"bader_charge_without_and_with_the_hole_e": [-0.54, 0.0], "species'_gain_of_bader_electrons_with_the_hole": 0.64, "correction_for_the_hole's_images_already_included_eV": -0.01}}, {"line": "Cl 2p3/2", "atom": "Cl4", "which_is": "Cl in TaCl5, bonded to Ta", "atoms_like_it_with_itself": 2, "bond_lengths_ang": {"Ta": [2.33]}, "height_over_the_clean_face's_outermost_heavy_atom_ang": 3.7, "binding_energy_eV": {"r²SCAN": 197.9, "RPBE": 197.97, "PBEsol": 197.97}, "shifts": [{"from": "free TaCl5's Cl bonded to Ta (the mean of 5 such atoms, at 205.97 eV in r²SCAN, which lie from 205.54 to 206.26)", "eV": {"r²SCAN": -2.86, "RPBE": -2.87, "PBEsol": -2.69}, "initial-state_part_in_r²SCAN_eV": -0.83, "final-state_part_in_r²SCAN_eV": -2.03}], "in_r²SCAN": {"bader_charge_without_and_with_the_hole_e": [-0.53, 0.03], "species'_gain_of_bader_electrons_with_the_hole": 0.84, "range_of_the_like_atoms'_initial-state_shifts_from_this_one_eV": [0.0, 0.13], "correction_for_the_hole's_images_already_included_eV": -0.11}}, {"line": "Ru 3d5/2", "atom": "Ru5", "which_is": "surface Ru bonded to O and 9 Ru, and to Cl of the species", "atoms_like_it_with_itself": 2, "bond_lengths_ang": {"O": [2.02], "Ru": "2.58 to 2.85", "species Cl": [2.49]}, "height_over_the_clean_face's_outermost_heavy_atom_ang": -1.1, "binding_energy_eV": {"r²SCAN": 280.13, "RPBE": 280.13, "PBEsol": 280.14}, "shifts": [{"from": "the substrate's own line", "eV": {"r²SCAN": 0.14, "RPBE": 0.13, "PBEsol": 0.14}, "initial-state_part_in_r²SCAN_eV": 0.2, "final-state_part_in_r²SCAN_eV": -0.06}], "in_r²SCAN": {"bader_charge_without_and_with_the_hole_e": [0.33, 0.01], "correction_for_the_hole's_images_already_included_eV": 0.0}}, {"line": "O 1s", "atom": "O6", "which_is": "surface O bonded to 3 Ru, and to Ta of the species", "atoms_like_it_with_itself": 1, "bond_lengths_ang": {"Ru": [2.05, 2.08, 2.09], "species Ta": [2.01]}, "height_over_the_clean_face's_outermost_heavy_atom_ang": 0.1, "binding_energy_eV": {"r²SCAN": 531.01, "RPBE": 531.06, "PBEsol": 531.3}, "in_r²SCAN": {"bader_charge_without_and_with_the_hole_e": [-1.03, -0.73], "correction_for_the_hole's_images_already_included_eV": 0.0}}, {"line": "Ru 3d5/2", "atom": "Ru7", "which_is": "surface Ru bonded to 9 Ru, and to Cl of the species", "atoms_like_it_with_itself": 2, "bond_lengths_ang": {"Ru": "2.59 to 2.73", "species Cl": [2.49]}, "height_over_the_clean_face's_outermost_heavy_atom_ang": -1.2, "binding_energy_eV": {"r²SCAN": 279.63, "RPBE": 279.67, "PBEsol": 279.7}, "shifts": [{"from": "the substrate's own line", "eV": {"r²SCAN": -0.36, "RPBE": -0.33, "PBEsol": -0.3}, "initial-state_part_in_r²SCAN_eV": -0.32, "final-state_part_in_r²SCAN_eV": -0.04}], "in_r²SCAN": {"bader_charge_without_and_with_the_hole_e": [0.1, -0.19], "correction_for_the_hole's_images_already_included_eV": 0.0}}], "agreement_of_the_functionals": {"shifts_whose_sign_they_agree_on": 6, "shifts_whose_sign_they_disagree_on": 0, "their_mean_span": "0.16 eV, or 9% of the shifts' mean size"}, "clean_face's_top_atoms'_binding_energies_in_r²SCAN_eV": ["O bonded to 3 Ru, 0.0 Å deep: 530.12", "Ru bonded to O and 9 Ru, 1.1 Å deep: 280.10", "Ru bonded to 9 Ru, 1.2 Å deep: 279.49", "Ru bonded to 12 Ru, 3.2 Å deep: 280.20"], "structure": {"about": "In Å, with z along the outward normal. The atoms with lines are numbered, and the rest of the species and the slab's nearest atoms follow.", "cell_ang": [[10.788, 0.0, 0.0], [-5.394, 9.343, 0.0], [0.0, 0.0, 22.0]], "atoms": ["Ta1 0.00 0.00 0.00", "Cl2 -2.22 -1.29 -0.61", "Cl3 1.04 -2.18 -0.30", "Cl4 -0.92 -0.51 2.08", "Ru5 -2.86 -0.16 -2.73", "O6 1.16 0.66 -1.51", "Ru7 -1.53 2.21 -2.78", "Cl 1.73 0.98 1.18", "Cl -1.37 2.00 -0.30", "O -4.31 0.71 -1.63", "Ru -0.22 -0.13 -2.80", "Ru 2.59 -0.16 -2.78", "Ru 1.16 2.31 -2.78", "Ru -1.57 -2.40 -2.73", "Ru 1.15 -2.42 -2.78", "Ru -2.87 -1.66 -4.83", "Ru -1.55 0.64 -4.85", "Ru -2.91 3.02 -4.82", "Ru -0.18 3.01 -4.84", "Ru -4.24 0.66 -4.87", "Ru -0.11 4.51 -2.75", "Ru -4.27 -2.46 -2.84", "Ru -2.97 4.51 -2.75", "Ru -4.25 2.32 -2.76", "Ru -5.69 -0.15 -2.75", "O -1.54 -4.10 -1.64", "O -1.53 5.34 -1.63", "Ru 3.84 2.22 -2.85", "Ru 1.15 0.66 -4.90"]}, "run_times": ["the ground state of a slab in VASP, in PBEsol and then RPBE and then r²SCAN (74 atoms): 2,257 s on 16 vCPUs (AMD EPYC).", "a core hole of a slab in VASP, in PBEsol and then RPBE and then r²SCAN, 7 runs (74 atoms): 1,613 to 2,724 s each on 16 vCPUs (AMD EPYC, Intel Xeon)."]}